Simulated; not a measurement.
{"formula": "Ca5ScMg6", "space_group": "Immm", "property": "orbital make-up of the electronic states", "method": {"name": "r²SCAN, with Löwdin's projections of the states", "program": "our DFT code", "known_error": "In our tests on 61 crystals, our DFT code and VASP agreed within 0.05 eV on a centre and 1 point on a share nine times in ten, but another choice of orbitals often changes a share by 10 to 60% of itself, and typically moves a centre by 0.1 eV, or by 0.3 for an early metal's d and 0.7 for a metal's p."}, "notes": ["Our DFT code projects the states on free atoms' orbitals, made orthogonal by Löwdin's method, and our own script averages over energy, so counts and shares are approximate.", "A shell's centre is the mean energy of the middle 80% of its filled states, over all its element's atoms, and its marks are the means around their 10% and 90% points. Its count includes its share of the bonds, so a formally empty shell has one too.", "Energies are from the Fermi level, and states are counted down to −17 eV. A shell may have gaps between its marks, so its centre is a mean and needn't be a level. Weight in a distant band can pull a mark far out, and the centre too.", "Densities of states are of both spins, and are converged to about 5%, except beside narrow peaks and in dips. Those at the Fermi level are averaged over about 0.1 eV, so beside a steep edge they take in its tail.", "The empty d shell of Ca is projected on for the shares, and not for the counts.", "The d shells of Ca and Sc are wide enough to take in part of the neighbours' states, so their weight in the filled states and at the Fermi level can be too high."], "caution": "Some of these results are doubtful; see the notes after them.", "structure": {"cell": {"a": 5.529, "b": 7.785, "c": 16.612}, "sites": [["Ca", "2a", 0, 0, 0], ["Ca", "4i", 0, 0, 0.3272], ["Ca", "4j", 0.5, 0, 0.1633], ["Sc", "2d", 0.5, 0, 0.5], ["Mg", "4h", 0, 0.2208, 0.5], ["Mg", "8l", 0, 0.2662, 0.1588]], "relaxed_in": "r²SCAN", "starting_structure": "a calculated one from the Alexandria database"}, "values": {"filled_shells": {"Sc 3d": {"electrons_per_atom": 2.1, "centre_eV": -0.77, "lower_mark_eV": -2.2, "upper_mark_eV": -0.1}}, "states_at_the_fermi_level_per_eV_per_atom": 0.77, "mean_states_per_eV_per_atom_in_ranges_from_the_fermi_level": {"−1.5 to 0 eV": 0.64, "−0.3 to 0 eV": 0.82, "0 to 0.3 eV": 0.74, "0 to 1.5 eV": 0.74}, "shares_at_the_fermi_level_percent": {"Ca 3d": 39, "Sc 3d": 20, "the rest": 41}, "states_at_the_fermi_level_per_eV_per_atom_of_its_element": {"Ca 3d": 0.73, "Sc 3d": 1.85}}, "ground_state": {"method": "r²SCAN", "program": "our DFT code", "energy_above_hull_meV_per_atom": 45, "magnetic_order": "none"}, "notes_on_the_results": {"notes": ["Within 1.5 eV of the Fermi level the density of states, per eV and atom and averaged over about 0.1 eV, is highest (1.22) at the upper end of that range. Within 1.5 eV of the Fermi level it is lowest (0.39) at −1.30 eV.", "The rest of the states lies in shells that aren't named, such as most elements' outer s, or in no orbital, as between the atoms. At the Fermi level it is so large that the named shells are a poor description. Most metals' empty p shells aren't projected on, so their neighbours' counts and shares take in part of that weight."]}, "run_times": {"this_property": ["Our DFT code, r²SCAN single point with density of states, 2 runs (12 atoms, 7×7×7 k-mesh, 13×13×13 k-mesh for the density of states): 68 s to 1.9 min each on 16 vCPUs (Intel Xeon).", "Of these, the runs added for the analysis of the shells (methods run: r²SCAN) used 18 vCPU-minutes.", "Of these, the runs added for the analysis of the Fermi level (methods run: r²SCAN) used 30 vCPU-minutes.", "A calculation may also rest on runs that weren't added for it."]}}